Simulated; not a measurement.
{"formula": "SrCuP2", "space_group": "Cmcm", "property": "relaxed structure and formation energy", "method": {"name": "r²SCAN", "program": "dft", "known_error": "On compounds other than oxides and halides in our tests, it missed measured formation enthalpies by 0.06 eV per atom and volumes by 1.6% on average. Its competing phases and elements may have used any of our builds. Put on one zero, their energies agreed within 0.13 meV per atom in nine of ten, but about one magnetic run in fifty ended in another state."}, "notes": ["A learned potential took the relaxation's first steps, and DFT finished it. No distortion of lower symmetry was looked for, except any that an order of spins or orbitals brings, so the crystal may be unstable against one.", "The hull is built from a list of measured and predicted phases of these elements, in the same method. Most of those were relaxed by a learned potential and then loosely by DFT, which in a few left the potential's cell as it was.", "In our tests the cohesive energies of 22 transition metals missed by 0.4 eV per atom on average, and a compound carries its elements' errors in proportion.", "The states at the Fermi level are averaged over about 0.1 eV.", "A label such as P1 counts that element's sites, in the structure's order.", "The formation energy is relative to fcc Sr (ferromagnetic in r²SCAN, unlike the real metal; the moments lower that metal by about 8 meV per Sr atom), fcc Cu and black P (measured enthalpies usually start from red P or else from white P, which lies higher).", "Our list of phases has no other structure of this formula, so none was compared."], "structure": {"cell": {"a": 4.374, "b": 15.938, "c": 4.301}, "sites": [["Sr", "4c", 0, 0.1047, 0.25], ["Cu", "4c", 0, 0.3176, 0.25], ["P", "4c", 0, 0.4682, 0.25], ["P", "4c", 0, 0.7499, 0.25]], "relaxed_in": "r²SCAN", "before_relaxation": {"source": "a calculated one from the Alexandria database", "space_group": "Cmcm", "cell": {"a": 4.418, "b": 16.091, "c": 4.265}, "sites": [["Sr", "4c", 0, 0.1046, 0.25], ["Cu", "4c", 0, 0.3184, 0.25], ["P", "4c", 0, 0.4674, 0.25], ["P", "4c", 0, 0.7508, 0.25]]}}, "values": {"formation_energy_eV_per_atom": -0.699, "energy_above_hull_meV_per_atom": 90, "cohesive_energy_eV_per_atom": 3.81, "band_gap_eV": 0.0, "states_at_fermi_level_per_eV_per_atom": 0.26, "unenhanced_sommerfeld_coefficient_mJ_per_K2_per_mol_of_atoms": 0.6, "density_g_per_cm3": 4.72, "volume_Å3_per_atom": 18.74, "magnetic_order": "none", "dimensions_of_bonding": 3, "is_polar": false, "nearest_neighbours_Å": {"P–P": 2.38, "Cu–P": 2.4, "Sr–P": 3.08}, "neighbours": {"Sr": "10 P at 3.08 to 3.28 Å", "Cu": "5 P (3 at 2.40 and 2 at 2.44 Å) [distorted CuP₅ square pyramid]", "P1": "2 P at 2.38 Å, 1 Cu at 2.40 Å and 6 Sr (2 at 3.08 and 4 at 3.28 Å)", "P2": "4 Cu (2 at 2.40 and 2 at 2.44 Å) and 4 Sr (2 at 3.16 and 2 at 3.18 Å)"}, "shortest_distances_of_other_pairs_Å": {"Sr–Cu": 3.31, "Cu–Cu": 3.75, "Sr–Sr": 3.97}, "lowest_mixture_of_other_formulas": [{"formula": "Sr2Cu3P4", "space_group": "Ibam", "share_of_atoms": 0.75, "formation_energy_eV_per_atom": -0.734, "structure_is_by_analogy": true}, {"formula": "SrP2", "space_group": "P2_1/c", "share_of_atoms": 0.25, "formation_energy_eV_per_atom": -0.955, "structure_is_from": "the Materials Project"}], "energy_above_that_mixture_meV_per_atom": 90}, "notes_on_the_results": {"notes": ["Through its 10 P, Sr shares faces with 6 Sr and 5 Cu, edges with 8 Sr, and corners with 4 Sr and 6 Cu. Through its 5 P, Cu shares faces with 5 Sr, edges with 4 Cu, and corners with 6 Sr and 4 Cu (Cu–P–Cu 127°).", "No moments survive from a start with parallel spins."]}, "run_times": {"relaxation_and_ground_state": ["The learned potential PET-MAD, first guess at the structure, which DFT may not use (8 atoms): 20 s on 4 vCPUs (Intel Xeon).", "r²SCAN single point, 4 runs (8 atoms): from 8 s (224 k-points, light settings) to 18 s (576 k-points) on 4 vCPUs (AMD EPYC), summing to 46 s.", "r²SCAN relaxation, 2 runs (8 atoms): 10 s (280 k-points, 6 steps) and 18 s (576 k-points, 8 steps) on 16 vCPUs (AMD EPYC).", "r²SCAN single point with band energies (8 atoms, 320 k-points, bands at 262 k-points): 8 s on 16 vCPUs (AMD EPYC).", "Together these used 14 vCPU-minutes."]}}